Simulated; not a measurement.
{"formula": "La2NiMnO6", "space_group": "R-3", "property": "band gap and magnetic moments under pressure", "method": {"name": "r²SCAN+U (U = 2.4 eV on Ni and 1.7 eV on Mn), from cells of slightly less and more volume with the shape and atoms relaxed, at 0 K", "program": "dft", "known_error": "In our tests of r²SCAN on nine mostly stiff crystals without moments, the gap's dE/d ln V was on average 1.0 eV from the measured one and its dE/dP 7 meV per GPa, though a soft crystal's error per GPa can be many times that, and those tests say nothing of a magnet's slopes."}, "notes": ["The remaining notes are on the crystal's structure and ground state.", "In our tests on oxides, the gap in r²SCAN with a U missed measured ones by 0.5 eV on average, and was about as often too wide as too narrow.", "r²SCAN+U can choose the wrong magnetic order, or give one to a crystal that really has none."], "values": {"gap_slope_with_pressure_meV_per_GPa": 7.4, "gap_slope_with_log_volume_eV": -1.32, "least_direct_gap_slope_with_log_volume_eV": -1.73, "log_moment_slope_with_log_volume": 0.22, "hydrostatic_bulk_modulus_GPa": 179}, "structure": {"cell": {"a": 5.521, "c": 13.227}, "sites": [["La", "6c", 0, 0, 0.2501], ["Ni", "3a", 0, 0, 0], ["Mn", "3b", 0, 0, 0.5], ["O", "18f", 0.0127, 0.4463, 0.2483]], "relaxed_in": "r²SCAN+U (U = 2.4 eV on Ni and 1.7 eV on Mn)", "starting_structure": "a calculated one from the Open Quantum Materials Database"}, "ground_state": {"method": "r²SCAN+U", "program": "dft", "energy_above_hull_meV_per_atom": 0, "band_gap_eV": 1.83, "magnetic_order": "ferromagnetic"}, "notes_on_the_results": {"notes": ["With 2% less and more volume (steps of 0.02 in ln V), and the shape and atoms relaxed, in the same magnetic order, the pressure changes by +3.74 and −3.42 GPa, which is a bulk modulus of 179 GPa. Each 1% of volume changes a by 0.33% and c by 0.34%.", "The r²SCAN+U gap changes by +24 meV when squeezed and by −29 meV when stretched, so dE/d ln V is −1.32 eV and dE/dP is 7.4 meV per GPa.", "The least direct gap changes by +32 meV when squeezed and by −37 meV when stretched, so its dE/d ln V is −1.73 eV and its dE/dP is 9.7 meV per GPa.", "The integral of the spin density's size, which is 0.54 μB per atom, changes by −0.42% when squeezed and by +0.46% when stretched, so d ln m/d ln V is 0.22. The net moment doesn't change."]}, "run_times": {"this_property": ["r²SCAN+U relaxation in a fixed cell, 5 runs (10 atoms, 7×7×7 k-mesh, spin-polarised): from 9 s (1 step) to 18 s (4 steps) on 16 vCPUs (AMD EPYC), summing to 61 s.", "r²SCAN+U single point with band energies, 3 runs (10 atoms, 7×7×7 k-mesh, bands at 48 k-points, spin-polarised): 9 to 10 s each on 16 vCPUs (AMD EPYC), summing to 29 s.", "Together these used 24 vCPU-minutes."]}}